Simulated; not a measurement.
{"material": "amorphous SiO₂/largely crystalline HfO₂ with an oxide layer of Cs, at 3.6×10¹⁴ cations/cm²", "family": "thinner and thicker dipole layers between amorphous silica and largely crystalline hafnia", "design": {"dopant": "Cs", "codopant": null, "share": 50, "cations": 4}, "added_cations_1e14_per_cm2": {"Cs": 3.63}, "method": "Learned potentials made this structure. NEP89 quenched the two films, and PET-MAD relaxed them, and then, with every mass set to 25 u, melted the middle of the stack at 5000 K, held it at 3200 K for 4.5 ps, cooled it to 1400 K in 9 ps and then to 100 K, and relaxed it. r²SCAN at 500 eV (PAW, Γ point, dipole correction) then relaxed it for up to 12 steps, towards 0.12 eV/Å. Atoms tagged 0 stayed where the potentials put them, and those tagged 2 moved as one body. The undoped stacks' and crystalline oxides' values were calculated beforehand in the DFT code, with the same PAW files. A threshold shift is the vacuum step of a blank, which is the same stack with a layer of HfO₂, less this stack's. The blank's layer has as many cations as this one. What HSE06 adds to the blank is taken from a blank with eight. No cell was tested for whether bonds still join the silica to the hafnia.", "check_against_measurements": "At this dose the method failed its check. With La, Al and Y, mean shifts from the blank were 0.165 V off, where predicting no shift gives 0.166, though the three came out in the measured order. From the stack with no layer, which wasn't the check's zero, they were 0.05 V off. The measured values were interpolated or scaled from other doses, and the other elements and quantities are unchecked at this one. No measured shift was compared for Cs.", "limits": "There is no silicon channel, gate metal or fixed charge, and the layer was put at the interface by hand. The potentials have no explicit long-range electrostatics. PET-MAD's energies favour large dipoles more than r²SCAN's do, so it probably exaggerates differences between layers. The slab's free faces can set its gap. The melt's height is fixed by an assumed volume for each oxide, which the added thickness mostly repeats.", "note": "This is one small glass. Its step scatters from glass to glass by 0.6 to 1.2 V, depending on the layer, so only the mean of many is a prediction. A state's shares are as the DFT code divides it among the atoms, and another division would give other shares.", "zero_of_the_shifts": "The blank only adds HfO₂ to HfO₂, which should shift nothing, yet its vacuum step lies 0.21 ± 0.05 V from that of the stack with no layer, for an unknown cause. So the zero of these shifts is unsure by about that much, and those from the blank were mostly more negative than the measured ones.", "threshold_shift_of_all_cells_V": {"mean": -1.535, "standard_error": 0.116, "cells": 126, "mean_from_the_stack_with_no_layer": -1.317}, "r2SCAN": {"vacuum_step_hafnia_less_silica_eV": 1.025, "slab_gap_eV": 2.74, "highest_filled_state_shares": {"O": 0.91, "Si": 0.0, "Hf": 0.07, "Cs": 0.01}, "lowest_empty_state_shares": {"O": 0.67, "Si": 0.31, "Hf": 0.0, "Cs": 0.01}, "threshold_shift_V": -2.213, "largest_force_left_eV_per_angstrom": 0.069, "dopants": {"Cs": {"effective_coordination_number": 6.2, "oxygen_bond_angstrom": 3.087, "share_of_its_oxygens_on_Si": 0.52, "share_of_its_oxygens_on_Hf": 0.61}}, "Si_O_Si_bridges": 46, "oxygens_on_one_Si": 4, "O_O_bonds": 0}, "structure_from_the_learned_potentials": {"cell_angstrom": [10.5, 10.5, 29.0], "elements": "O O O O O O Si O O O O O Si Si O O Si O O Si O O Si Si O O O Si O Si Si O O O O O Si O O O Si O O Si Si Si O Si Si Si Si Si O O Si Si O O O O O Si O O Si O O O O O O O Hf O Hf Hf O Hf Hf Hf O Hf O O O O O O O Hf Hf O Hf Hf O O O O Hf O O O Hf O O O O Hf O O O O O Hf O O O Hf Hf Hf O Hf O O O Hf Hf O O O O O O O O O O Hf Hf O O O Hf O Cs O Cs Cs Cs O", "tags": "110111010000111101000011111101010110011010100010111110011111100110000001211121212222122121212111212211212112111221112111122221221122122221211122111111", "positions_angstrom": [[8.105, 8.966, 12.516], [3.336, 10.037, 13.771], [5.738, 10.232, 6.534], [4.612, 6.22, 11.527], [3.688, 4.336, 13.392], [4.582, 1.68, 12.835], [6.43, 6.566, 7.763], [3.098, 3.972, 11.141], [1.25, 0.537, 7.647], [0.655, 1.933, 5.527], [3.642, 8.702, 6.973], [6.142, 5.999, 9.284], [5.486, 2.186, 11.613], [5.218, 6.973, 10.224], [10.084, 1.257, 9.296], [9.9, 9.831, 14.222], [0.728, 7.141, 8.164], [3.322, 0.122, 11.122], [9.621, 7.134, 5.617], [8.644, 1.46, 8.502], [10.139, 5.967, 7.921], [3.02, 0.403, 5.854], [4.362, 4.693, 11.917], [9.463, 9.949, 12.671], [7.433, 6.228, 11.995], [6.805, 1.307, 11.818], [0.724, 6.973, 12.216], [2.469, 3.486, 12.592], [0.461, 9.756, 5.422], [7.698, 7.782, 11.445], [0.999, 1.764, 8.684], [5.706, 3.806, 11.771], [2.16, 6.698, 7.511], [1.005, 7.532, 9.718], [2.24, 1.911, 9.656], [4.944, 6.432, 7.048], [1.363, 0.512, 6.031], [7.989, 2.278, 9.782], [9.038, 7.679, 10.535], [7.773, 0.113, 8.276], [3.601, 1.036, 9.805], [8.379, 9.39, 6.105], [8.206, 3.408, 12.18], [7.14, 9.61, 7.162], [4.124, 10.233, 6.912], [3.674, 7.267, 7.683], [2.146, 1.927, 12.828], [10.28, 2.947, 6.512], [0.107, 7.902, 10.987], [8.478, 4.987, 12.122], [3.279, 0.651, 12.708], [8.198, 1.98, 11.385], [9.378, 5.404, 13.459], [0.056, 8.493, 7.568], [9.87, 8.713, 6.115], [9.995, 10.315, 15.836], [9.252, 0.972, 12.108], [9.689, 9.333, 17.113], [4.856, 1.989, 10.154], [9.781, 5.108, 11.11], [1.148, 4.328, 12.898], [9.252, 5.818, 6.565], [8.962, 2.128, 7.05], [6.245, 8.129, 10.79], [0.176, 5.484, 12.442], [9.746, 4.379, 5.921], [3.961, 7.389, 9.278], [6.796, 8.162, 7.826], [7.65, 5.815, 6.97], [4.055, 0.388, 8.405], [0.745, 3.134, 7.827], [0.125, 9.365, 11.679], [5.115, 6.656, 22.048], [8.51, 1.65, 19.856], [5.086, 0.344, 18.413], [8.593, 5.55, 18.364], [5.115, 2.772, 23.521], [6.866, 8.304, 19.407], [3.365, 4.068, 23.151], [1.766, 0.514, 17.996], [1.615, 2.773, 23.524], [6.866, 9.319, 23.149], [10.365, 0.289, 21.763], [6.865, 2.818, 21.567], [6.695, 9.682, 17.83], [5.118, 8.024, 23.519], [5.115, 10.464, 23.573], [3.6, 4.402, 17.857], [3.363, 2.817, 21.566], [1.653, 5.542, 17.872], [3.365, 9.318, 23.149], [1.041, 0.286, 16.072], [6.863, 4.068, 23.151], [10.34, 2.973, 19.421], [5.083, 9.399, 19.791], [1.724, 1.631, 19.864], [3.365, 0.29, 21.759], [6.714, 1.673, 17.931], [8.613, 6.654, 22.049], [10.369, 8.069, 21.563], [1.427, 9.417, 19.188], [8.652, 9.403, 19.502], [10.366, 9.316, 23.15], [3.462, 1.706, 17.876], [3.366, 5.541, 21.762], [10.322, 6.764, 17.975], [5.093, 1.663, 19.948], [1.615, 6.654, 22.047], [6.847, 4.431, 17.878], [10.084, 4.251, 17.841], [8.57, 4.182, 19.828], [8.616, 8.023, 23.52], [8.615, 10.465, 23.578], [6.858, 3.033, 19.463], [1.588, 4.111, 19.437], [3.423, 6.903, 17.917], [10.366, 2.816, 21.569], [8.443, 0.418, 18.073], [10.331, 8.175, 19.373], [3.359, 3.078, 19.43], [10.361, 1.416, 18.13], [5.116, 1.405, 22.049], [3.366, 8.068, 21.564], [1.615, 5.214, 23.574], [5.115, 5.214, 23.576], [5.14, 5.623, 18.395], [1.615, 1.404, 22.051], [8.616, 2.774, 23.524], [1.603, 5.276, 16.053], [5.148, 4.194, 19.827], [8.612, 5.214, 23.577], [6.864, 5.54, 21.761], [1.622, 6.99, 19.913], [6.869, 8.069, 21.564], [1.615, 8.023, 23.518], [6.868, 0.292, 21.761], [1.616, 10.464, 23.577], [3.278, 8.265, 19.378], [10.364, 4.068, 23.153], [6.852, 6.909, 17.934], [5.108, 6.922, 19.928], [8.579, 6.894, 19.922], [8.617, 1.406, 22.052], [10.363, 5.541, 21.763], [10.364, 3.136, 15.263], [8.734, 0.826, 16.017], [1.974, 7.953, 15.029], [6.092, 8.906, 15.001], [5.147, 2.983, 15.601], [3.481, 9.698, 17.805]]}, "structure_after_r2SCAN": {"cell_angstrom": [10.5, 10.5, 29.0], "elements": "O O O O O O Si O O O O O Si Si O O Si O O Si O O Si Si O O O Si O Si Si O O O O O Si O O O Si O O Si Si Si O Si Si Si Si Si O O Si Si O O O O O Si O O Si O O O O O O O Hf O Hf Hf O Hf Hf Hf O Hf O O O O O O O Hf Hf O Hf Hf O O O O Hf O O O Hf O O O O Hf O O O O O Hf O O O Hf Hf Hf O Hf O O O Hf Hf O O O O O O O O O O Hf Hf O O O Hf O Cs O Cs Cs Cs O", "tags": "110111010000111101000011111101010110011010100010111110011111100110000001211121212222122121212111212211212112111221112111122221221122122221211122111111", "positions_angstrom": [[7.979, 8.994, 12.412], [3.153, 10.085, 13.781], [5.738, 10.232, 6.534], [4.561, 6.235, 11.523], [3.58, 4.384, 13.392], [4.493, 1.683, 12.827], [6.43, 6.566, 7.763], [2.972, 4.037, 11.147], [1.25, 0.537, 7.647], [0.655, 1.933, 5.527], [3.642, 8.702, 6.973], [6.142, 5.999, 9.284], [5.403, 2.213, 11.63], [5.199, 6.96, 10.226], [10.084, 1.249, 9.278], [9.526, 9.875, 14.234], [0.728, 7.141, 8.164], [3.269, 0.129, 11.114], [9.621, 7.134, 5.617], [8.644, 1.46, 8.502], [10.139, 5.967, 7.921], [3.02, 0.403, 5.854], [4.258, 4.718, 11.925], [9.31, 9.969, 12.654], [7.357, 6.235, 11.88], [6.73, 1.344, 11.774], [0.683, 6.979, 12.221], [2.349, 3.534, 12.604], [0.461, 9.756, 5.422], [7.643, 7.793, 11.373], [0.999, 1.764, 8.684], [5.597, 3.833, 11.771], [2.16, 6.698, 7.511], [0.969, 7.555, 9.72], [2.239, 1.926, 9.634], [4.944, 6.432, 7.048], [1.363, 0.512, 6.031], [7.976, 2.302, 9.742], [9.005, 7.678, 10.492], [7.773, 0.113, 8.276], [3.583, 1.034, 9.807], [8.379, 9.39, 6.105], [8.116, 3.449, 12.127], [7.14, 9.61, 7.162], [4.124, 10.233, 6.912], [3.674, 7.267, 7.683], [2.059, 1.964, 12.782], [10.28, 2.947, 6.512], [0.061, 7.911, 11.002], [8.418, 5.02, 12.067], [3.172, 0.679, 12.698], [8.125, 2.012, 11.36], [9.238, 5.485, 13.431], [0.056, 8.493, 7.568], [9.87, 8.713, 6.115], [9.415, 10.37, 15.856], [9.174, 0.986, 12.04], [9.075, 9.366, 17.094], [4.801, 2.02, 10.154], [9.766, 5.116, 11.121], [1.026, 4.333, 12.983], [9.252, 5.818, 6.565], [8.962, 2.128, 7.05], [6.198, 8.155, 10.713], [0.097, 5.518, 12.505], [9.746, 4.379, 5.921], [3.961, 7.389, 9.278], [6.796, 8.162, 7.826], [7.65, 5.815, 6.97], [4.055, 0.388, 8.405], [0.745, 3.134, 7.827], [0.025, 9.36, 11.728], [4.339, 6.684, 22.036], [7.748, 1.672, 19.826], [4.342, 0.346, 18.419], [7.828, 5.567, 18.354], [4.338, 2.8, 23.51], [6.113, 8.319, 19.395], [2.588, 4.096, 23.14], [1.033, 0.54, 18.073], [0.839, 2.8, 23.512], [6.09, 9.347, 23.137], [9.589, 0.317, 21.751], [6.089, 2.846, 21.555], [5.958, 9.695, 17.807], [4.341, 8.052, 23.507], [4.338, 10.492, 23.562], [2.835, 4.427, 17.84], [2.587, 2.845, 21.555], [0.878, 5.593, 17.866], [2.589, 9.346, 23.137], [0.431, 0.41, 16.103], [6.086, 4.096, 23.139], [9.575, 3.01, 19.412], [4.345, 9.428, 19.792], [0.956, 1.67, 19.86], [2.589, 0.318, 21.748], [5.988, 1.678, 17.915], [7.837, 6.682, 22.037], [9.592, 8.097, 21.551], [0.674, 9.437, 19.238], [7.906, 9.432, 19.45], [9.589, 9.344, 23.138], [2.715, 1.725, 17.89], [2.59, 5.569, 21.75], [9.542, 6.792, 17.974], [4.344, 1.696, 19.927], [0.838, 6.682, 22.035], [6.077, 4.438, 17.86], [9.321, 4.272, 17.806], [7.807, 4.209, 19.811], [7.839, 8.051, 23.508], [7.838, 10.493, 23.566], [6.096, 3.049, 19.456], [0.823, 4.134, 19.407], [2.659, 6.937, 17.914], [9.59, 2.844, 21.557], [7.722, 0.447, 18.059], [9.578, 8.192, 19.382], [2.6, 3.115, 19.426], [9.609, 1.449, 18.121], [4.34, 1.433, 22.037], [2.59, 8.095, 21.553], [0.838, 5.242, 23.562], [4.338, 5.242, 23.564], [4.37, 5.641, 18.386], [0.839, 1.432, 22.039], [7.84, 2.801, 23.512], [0.871, 5.425, 16.025], [4.386, 4.229, 19.814], [7.835, 5.242, 23.566], [6.087, 5.568, 21.75], [0.86, 6.997, 19.882], [6.092, 8.097, 21.552], [0.838, 8.05, 23.506], [6.091, 0.32, 21.749], [0.84, 10.491, 23.565], [2.522, 8.278, 19.393], [9.588, 4.096, 23.141], [6.091, 6.93, 17.906], [4.342, 6.953, 19.902], [7.802, 6.926, 19.903], [7.841, 1.433, 22.04], [9.586, 5.568, 21.752], [9.848, 3.161, 15.262], [8.08, 0.802, 15.943], [1.658, 8.128, 15.216], [5.968, 8.922, 15.045], [4.486, 2.876, 15.71], [2.718, 9.713, 17.839]]}, "run_times": ["melt and quench of 2 cells with the learned potential PET-MAD, 64 runs (150 atoms): 2,106 to 4,467 s each on 4 vCPUs (AMD EPYC, Intel Xeon).", "r²SCAN relaxation, 127 runs (150 atoms): 109 to 1,030 s each on 16 vCPUs (AMD EPYC, Intel Xeon).", "HSE06 single point, 4 runs (150 atoms): 405 to 669 s each on 16 vCPUs (AMD EPYC, Intel Xeon)."]}